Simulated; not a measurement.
{"what": "The least recoil energy that knocks H off a surface, as in sputtering and in the ion step of plasma atomic layer etching", "surface": "Si(100)-(2×1), with one H on each dimer atom, then modified (added HF: 3 in the cell, or 2.5 per nm²)", "kick": "It's given to the H atom, along the outward normal.", "series": "Other records change the material, its ending, the modifier, its coverage, the kicked atoms or the angle.", "method": "Born–Oppenheimer molecular dynamics in plane-wave PAW DFT, with r²SCAN in VASP, a cutoff of 400 eV and no dipole correction. It has a shifted 2×2 mesh, Gaussian smearing of 0.08 eV, whose free energy it follows, and the PAW files F, H and Si.", "search": "The kicked atoms are given one common velocity, and the rest start still, at 0 K. Velocity Verlet moves them on VASP's forces, with no thermostat and a time step that keeps each move under about 0.1 Å. As bonds stretch, the electrons are solved again from spin-polarised starts, and a lower state is taken. A trial near the threshold then goes back to about where that state became the lower. The energy that it still gains is added to the outward motion of the kicked atoms and their ligands. A trial ends once the leading atom has turned back, or has come clear, with whatever it carries, by 2.5 Å more than the covalent radii's sum and at least 4 Å, or by 0.8 Å less once it's over the whole slab and pulled by under 0.2 eV/Å. One that does neither in 1.6 ps or 700 steps, or that nears the slab's next image, counts as not leaving. One that is clear counts as leaving if it has energy to spare. That is its kinetic energy along the normal, less the binding that remains and the numerical drift of the total energy, of which a hot molecule, or one with atoms that weren't kicked, is charged only its rise's share. The binding comes from the slab and the fragment calculated apart, each neutral and as it stands. Kicks are tried until one that takes it off and one that doesn't lie within 6%. That assumes that a stronger kick never does less, which can fail where the atom runs into others or can take them with it. Where that seemed likely, a weaker kick was tried too.", "limits": "This is one site and one direction, and counts only the first flight. What leaves is taken to be neutral, and the electrons stay in their lowest state that was found. Their total spin is free to change, which a real flight may be too quick for, and would then cost more. There are no vibrations, which would spread the threshold, and no spin–orbit coupling, which would lower it for a heavy open-shell atom. It isn't the ion energy at which sputtering begins, since an ion passes on only part of its energy, and that has to be turned outwards.", "check_against_measurements": "Three thresholds in r²SCAN were checked against electron-beam damage. A threshold's largest part is the energy to free an atom, which was checked by 24 elements' cohesive energies, without zero-point or spin–orbit terms. In r²SCAN those are a mean of 0.36 eV (6%) off, and the differences between elements 0.51 eV (25%), of which 94% have the right sign. The three thresholds meet the marks that were set beforehand, but those differences miss theirs, of 20%, so a comparison between elemental solids is rough. Its bonds to other elements weren't checked.", "slab": "F₃H₂₇Si₅₆, over 118 Å². The slab was cut from the bulk crystal, with 7 atomic layers and an H-capped back. The lowest 2 layers and their H are held. Of the surface before its modification: This is the flat monohydride, whereas a wafer that was last cleaned in HF is rougher and richer in H. The modified layer is the lowest, in r²SCAN+rVV10 in our DFT code, of those that learned potentials proposed after 4,698 trial structures. A plasma leaves a layer that is less ordered, and often thicker. Its lattice is r²SCAN+rVV10's, from our DFT code. Its free atoms were relaxed in r²SCAN in VASP, to a largest force of 0.03 eV/Å.", "threshold_in_r²SCAN": {"eV": 3.61, "between_eV": [3.514, 3.707], "found": "as the middle of those two kicks, to within 2.7%", "the_H_leaves_just_above_it_as": "H", "ratio_to_the_frozen_removal_energy": 1.03}, "the_kicked_atoms": {"about": "In r²SCAN, before the kick. Bonds are judged by distance, up to 1.25 times the covalent radii's sum, but none is counted between a compound's cations, and only one for an H on a non-metal. Bader's charges scatter by about 0.1 e between like atoms, and divide a bond between the host's own atoms unreliably.", "kicked_mass_Da": 1.0, "depth_of_the_H_under_the_highest_atom_Å": 0.31, "bonds_to_the_rest_Å": {"H–Si": [1.49]}, "Bader_charges_e": {"the_kicked_H": -0.6, "mean_of_the_atoms_that_hold_it": {"Si": 0.68}}, "the_slab's_gap_on_these_k_points_eV": 1.87}, "frozen_removal_energy": {"about": "The energy to take the kicked atoms far away with every atom frozen, theirs and the slab's, as single points on the r²SCAN structure. The slab and the free atoms are each neutral, and each the lowest that a few starting spins led to. The other methods start from r²SCAN's electronic states, and only rVV10 has long-range dispersion. Nothing relaxes, so it's more than a desorption energy.", "eV": {"r²SCAN": 3.51, "r²SCAN+rVV10": 3.53, "PBEsol": 3.51, "RPBE": 3.34, "HSE06": 3.49}, "the_methods": "agree that it costs energy", "spread_eV": 0.19, "spread_%_of_r²SCAN's": 5.4, "moments_in_r²SCAN_μB": {"free H": 1, "the slab that is left": 1.0}}, "trials_in_r²SCAN": [{"kick_eV": 3.514, "outcome": "the H turned back", "after_fs": 42, "steps_calculated": 40, "highest_rise_Å": 2.21, "gained_by_changes_of_spin_state_eV": 0.01, "drift_of_the_total_energy_%_of_the_kick": 0.1}, {"kick_eV": 3.707, "outcome": "H leaves", "after_fs": 19, "steps_calculated": 27, "highest_rise_Å": 2.3, "kinetic_energy_along_the_normal_eV": 0.19, "binding_that_remains_eV": 0.09, "spare_eV": 0.09, "gained_by_changes_of_spin_state_eV": 0.01, "drift_of_the_total_energy_%_of_the_kick": 0.2}, {"kick_eV": 5.215, "outcome": "H leaves", "after_fs": 10, "steps_calculated": 26, "highest_rise_Å": 2.31, "kinetic_energy_along_the_normal_eV": 1.74, "binding_that_remains_eV": 0.08, "spare_eV": 1.65, "gained_by_changes_of_spin_state_eV": 0.01, "drift_of_the_total_energy_%_of_the_kick": 0.2}], "the_slowest_flight_that_left": {"about": "In r²SCAN, after the kick of 3.707 eV. The rise, the kinetic energy and the pull are along the normal, for the centre of mass of the kicked atoms with any ligands that hung on them, less any that have broken away. Their moment is that within the PAW spheres, which hold only part of it.", "columns": ["fs", "rise_Å", "kinetic_energy_eV", "the_cell's_potential_energy_eV", "pull_back_eV_per_Å", "moment_μB"], "rows": [[2.14, 0.53, 2.58, 1.13, 2.97, 0.0], [4.96, 1.05, 1.15, 2.52, 2.41, 0.0], [9.24, 1.56, 0.5, 3.14, 0.77, 0.32], [15.34, 2.06, 0.25, 3.39, 0.31, 0.36]], "hardest_pull_eV_per_Å": 2.97, "at_a_rise_of_Å": 0.53, "as_H_comes_clear": {"angle_from_the_normal_deg": 25, "kinetic_energy_of_its_sideways_motion_eV": 0.04, "kinetic_energy_of_the_slab_eV": 0.03, "largest_move_of_an_atom_of_the_slab_Å": 0.07}}, "least_energy_of_a_particle_that_could_give_the_kick": {"about": "By the kinematics of one elastic head-on collision, from the r²SCAN threshold. They hold only for one direct hit from behind the atom, as by an electron that has crossed a thin foil, and aren't thresholds for a plasma's ions.", "an_ion_eV": {"He": 5.62, "Ne": 19.9, "Ar": 37.6, "Kr": 76.9, "Xe": 119.0}, "an_electron_keV": 1.66}, "tests_of_the_method": {"The frozen removal energy in r²SCAN on a Γ-centred 3×3 mesh": {"eV": 3.51, "difference_eV": 0.0, "difference_%": 0.0}}, "structure": {"about": "In Å, with atoms counted from 0.", "cell": [[10.872, 0.0, 0.0], [0.0, 10.872, 0.0], [0.0, 0.0, 24.7]], "symbols": ["Si", "Si", "Si", "Si", "Si", "Si", "Si", "Si", "Si", "Si", "Si", "Si", "Si", "Si", "Si", "Si", "H", "H", "H", "H", "H", "H", "H", "H", "H", "H", "H", "H", "H", "H", "H", "H", "Si", "Si", "Si", "Si", "Si", "Si", "Si", "Si", "Si", "Si", "Si", "Si", "Si", "Si", "Si", "Si", "Si", "Si", "Si", "Si", "Si", "Si", "Si", "Si", "Si", "Si", "Si", "Si", "Si", "Si", "Si", "Si", "Si", "Si", "Si", "Si", "Si", "Si", "Si", "Si", "H", "H", "H", "H", "H", "F", "F", "H", "F", "H", "H", "H", "H", "H"], "positions": [[5.436, 5.436, 2.928], [8.154, 8.154, 2.928], [5.436, 0.0, 2.928], [8.154, 2.718, 2.928], [0.0, 5.436, 2.928], [2.718, 8.154, 2.928], [0.0, 0.0, 2.928], [2.718, 2.718, 2.928], [9.513, 6.795, 4.287], [1.359, 9.513, 4.287], [9.513, 1.359, 4.287], [1.359, 4.077, 4.287], [4.077, 6.795, 4.287], [6.795, 9.513, 4.287], [4.077, 1.359, 4.287], [6.795, 4.077, 4.287], [4.63, 4.63, 2.006], [6.242, 6.242, 2.006], [7.348, 7.348, 2.006], [8.959, 8.959, 2.006], [4.632, 10.068, 2.0], [6.239, 0.804, 2.0], [7.35, 1.914, 2.0], [8.957, 3.522, 2.0], [0.804, 6.239, 2.0], [10.068, 4.632, 2.0], [3.522, 8.957, 2.0], [1.914, 7.35, 2.0], [0.806, 0.806, 2.006], [10.066, 10.066, 2.006], [1.912, 1.912, 2.006], [3.524, 3.524, 2.006], [8.173, 5.432, 5.651], [-0.003, 8.137, 5.652], [8.142, -0.008, 5.665], [10.856, 2.73, 5.641], [2.691, 5.46, 5.62], [5.45, 8.169, 5.648], [2.722, 10.857, 5.638], [5.455, 2.708, 5.637], [1.363, 6.801, 7.04], [4.096, 9.524, 7.025], [1.322, 1.33, 6.951], [4.054, 4.085, 6.904], [6.829, 6.812, 6.989], [9.471, 9.447, 7.011], [6.81, 1.376, 7.054], [9.522, 4.086, 7.052], [0.057, 5.4, 8.438], [2.736, 8.17, 8.393], [-0.062, -0.027, 8.292], [2.718, 2.703, 8.222], [5.394, 5.469, 8.216], [8.155, 8.102, 8.473], [5.432, 0.024, 8.419], [8.172, 2.74, 8.448], [4.101, 6.746, 9.702], [6.782, 9.515, 9.774], [4.037, 1.461, 9.705], [6.65, 4.124, 9.625], [9.663, 6.815, 9.837], [1.388, 9.637, 9.662], [9.565, 1.325, 9.754], [1.456, 3.978, 9.719], [3.218, 4.939, 10.938], [5.336, 8.197, 11.066], [2.266, 0.535, 10.919], [4.927, 3.251, 10.939], [9.145, 5.54, 11.744], [11.179, 8.145, 11.045], [8.069, 10.974, 11.089], [0.536, 2.197, 10.953], [8.756, 10.25, 12.188], [7.134, 11.952, 11.71], [10.493, 8.751, 12.213], [5.327, 2.876, 12.323], [6.072, 7.471, 12.127], [10.449, 5.627, 12.664], [7.967, 6.059, 12.675], [7.334, 5.216, 10.374], [-1.924, 3.957, 11.624], [12.239, 7.24, 11.561], [4.352, 9.099, 11.728], [2.839, 5.298, 12.332], [0.23, 2.55, 12.364], [2.624, 0.13, 12.307]], "held_atoms": [0, 1, 2, 3, 4, 5, 6, 7, 8, 9, 10, 11, 12, 13, 14, 15, 16, 17, 18, 19, 20, 21, 22, 23, 24, 25, 26, 27, 28, 29, 30, 31], "kicked_atoms": [84], "direction_of_the_kick": [0, 0, 1], "moves_of_over_0.2_Å_by_the_end_of_the_trial_at_3.707_eV": {"H 84": [0.3, -0.34, 2.3]}}, "run_times": ["r²SCAN relaxation in VASP (86 atoms): 372 s on 32 vCPUs (Intel Xeon).", "single point in VASP (r²SCAN), 6 runs (85 to 86 atoms): 59 to 359 s each on 32 vCPUs (AMD EPYC, Intel Xeon).", "single points of a free atom or molecule in VASP, in several spin states (r²SCAN) (1 atoms): 19 s on 16 vCPUs (Intel Xeon).", "a leg of a r²SCAN trajectory in VASP, 3 runs (86 atoms): 1,046 to 3,245 s each on 32 vCPUs (Intel Xeon).", "single points in VASP (r²SCAN, r²SCAN+rVV10, PBEsol, RPBE), 2 runs (85 to 86 atoms): 140 to 298 s each on 32 vCPUs (AMD EPYC).", "single points of a free atom or molecule in VASP, in several spin states (r²SCAN, r²SCAN+rVV10, PBEsol, RPBE) (1 atoms): 44 s on 16 vCPUs (Intel Xeon).", "r²SCAN single point in VASP, with Bader's charges by critic2 (86 atoms): 120 s on 32 vCPUs (AMD EPYC).", "single points in VASP (r²SCAN, HSE06), 2 runs (85 to 86 atoms): 586 to 950 s each on 32 vCPUs (AMD EPYC, Intel Xeon).", "single points of a free atom or molecule in VASP, in several spin states (r²SCAN, HSE06) (1 atoms): 64 s on 16 vCPUs (AMD EPYC)."]}